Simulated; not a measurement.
{"formula": "Np2H2SeS", "space_group": "P-3m1", "property": "band gap", "method": {"name": "HSE06, without phonons or spin–orbit coupling", "program": "dft", "known_error": "We have no test on such magnets, and in our tests on four magnetic dioxides of actinides HSE06 missed the measured gap by 0.3 eV on average."}, "notes": ["Whether the gap is direct is judged in the zone of the magnetic cell, which is twice as large as the crystal's primitive cell and folds its bands.", "Spin–orbit coupling, which is left out, splits the 5f bands of neptunium, and may change this gap markedly.", "HSE06 with spin–orbit coupling isn't set up here for magnets.", "The remaining notes are on the crystal's structure and ground state.", "A partly filled 5f shell has several states in r²SCAN, and a calculation can end in one that is up to 0.1 eV per atom above the lowest, with another gap and another ranking of the magnetic orders.", "The ground state's moments on neptunium are the spins alone, without the orbital moments that spin–orbit coupling brings. The real moments on neptunium, and their order, may be quite different, or they may vanish.", "r²SCAN puts the filled 5f levels of neptunium too high and the empty ones too low, so the real gap may be much wider than r²SCAN's.", "The ground state's two gaps alone don't show whether spin–orbit coupling has inverted the bands.", "r²SCAN can choose the wrong magnetic order, or give one to a crystal that really has none."], "values": {"band_gap_eV": 1.36, "gap_type": "direct", "least_direct_gap_eV": 1.36, "band_gap_with_spin_orbit_eV": null}, "structure": {"cell": {"a": 3.946, "c": 7.704}, "sites": [["Np", "2d", "1/3", "2/3", 0.2616], ["H", "2d", "1/3", "2/3", 0.739], ["Se", "1a", 0, 0, 0], ["S", "1b", 0, 0, 0.5]], "relaxed_in": "r²SCAN", "starting_structure": "a calculated one from the Alexandria database"}, "ground_state": {"method": "r²SCAN", "program": "dft", "energy_above_hull_meV_per_atom": 0, "band_gap_eV": 0.37, "band_gap_with_spin_orbit_eV": 0.21, "magnetic_order": "antiferromagnetic"}, "run_times": {"this_property": ["HSE06 single point with band energies, 2 runs (12 atoms, 36 k-points, bands at 4 k-points, spin-polarised): 1.7 to 2.3 min each on 16 vCPUs (AMD EPYC).", "PBEsol+U single point, 2 runs (12 atoms, 16 k-points, spin-polarised): 4 s each on 4 vCPUs (AMD EPYC).", "PBEsol+U search for the lowest filling of the orbitals (12 atoms, 16 k-points, spin-polarised, light settings): 4 s on 4 vCPUs (AMD EPYC).", "Together these used 65 vCPU-minutes."]}}